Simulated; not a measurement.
{"formula": "Y3NiGa3Sn2", "space_group": "P-62m", "property": "electric field gradients and quadrupole couplings", "method": {"name": "r²SCAN", "program": "our DFT code", "known_error": "In our tests on 74 crystals, 83 quadrupole couplings of various elements lay typically 10% from the measured ones, and within 25% four times in five, though small ones can be far off."}, "notes": ["The gradients are for atoms at rest. Vzz is the tensor's principal value of largest size. A coupling is the size of eQVzz/h, for the isotope's tabulated quadrupole moment Q (Stone, IAEA, INDC(NDS)-0833, 2021).", "Spin–orbit coupling is left out, which can move the gradients at and beside Sn. In our tests it moved some heavy elements' by next to nothing, and Bi's in Bi₂Se₃ by over half.", "The gradient at Ni is less sure than the known error says. In our repeats of gradients over 0.3 × 10²¹ V/m² that passed our other checks, our DFT code's and VASP's sizes differed by over a quarter at 17 of 48 sites of Ni and 12 of 44 of Ir, against 4% of all others."], "caution": "Some of these results are doubtful; see the notes after them.", "values": {"sites": {"Y": {"Vzz_1e21_V_per_m2": -0.93, "asymmetry": 0.78}, "Ni": {"Vzz_1e21_V_per_m2": 0.47, "asymmetry": 0.0, "isotope": "61Ni", "quadrupole_coupling_size_MHz": 1.83, "highest_NQR_line_MHz": 0.914}, "Ga": {"Vzz_1e21_V_per_m2": -6.93, "asymmetry": 0.57, "Vzz_axis": "along c", "isotope": "69Ga", "quadrupole_coupling_size_MHz": 28.6, "highest_NQR_line_MHz": 15.1}, "Sn": {"Vzz_1e21_V_per_m2": -18.0, "asymmetry": 0.0}}}, "structure": {"cell": {"a": 7.264, "c": 4.251}, "sites": [["Y", "3f", 0.3757, 0, 0], ["Ni", "1a", 0, 0, 0], ["Ga", "3g", 0.7829, 0, 0.5], ["Sn", "2d", "1/3", "2/3", 0.5]], "relaxed_in": "r²SCAN", "starting_structure": "a calculated one from the Alexandria database"}, "ground_state": {"method": "r²SCAN", "program": "our DFT code", "energy_above_hull_meV_per_atom": 75, "magnetic_order": "none"}, "notes_on_the_results": {"notes": ["By Löwdin's projections, Ga's p orbital along the axis of Vzz holds 0.92 electrons, and the two across it 0.69 each on average. These counts move charge from anions to cations, so they compare only between sites with like neighbours, and to about 0.03 electron. In our tests such counts followed large changes of a gradient, but not always those of about 10%.", "At Y, Ni and Sn, a coarser mesh of k-points may change the gradient by up to a quarter, or by 0.04 × 10²¹ V/m² where it is small."]}, "run_times": {"this_property": ["Our DFT code, r²SCAN single point with electric field gradients (9 atoms, 2,736 k-points): 29 s on 16 vCPUs (AMD EPYC).", "Our DFT code, r²SCAN single point with electric field gradients (9 atoms, 1,215 k-points): 40 s on 4 vCPUs (AMD EPYC).", "Our DFT code, r²SCAN single point (9 atoms, 588 k-points): 36 s on 4 vCPUs (AMD EPYC).", "Together these used 13 vCPU-minutes."]}}